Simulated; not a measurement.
{"formula": "Pb5Zr4TiO15", "space_group": "P1", "property": "band gap under pressure", "method": {"name": "r²SCAN, from cells of slightly less and more volume with the shape and atoms relaxed, at 0 K", "program": "dft", "known_error": "In our tests of r²SCAN on nine mostly stiff crystals without moments, the gap's dE/d ln V was on average 1.0 eV from the measured one and its dE/dP 7 meV per GPa, though a soft crystal's error per GPa can be many times that."}, "notes": ["The slopes leave out spin–orbit coupling, which can change them.", "The remaining notes are on the crystal's structure and ground state.", "In a wide-gap oxide of Ti, V, Nb, Ta, Mo or W, the gap in r²SCAN is typically 0 to 15% below the measured edge of absorption, by our tests."], "caution": "Some of these results are doubtful; see the notes after them.", "values": {"gap_slope_with_pressure_meV_per_GPa": null, "gap_slope_with_log_volume_eV": null, "least_direct_gap_slope_with_log_volume_eV": null, "hydrostatic_bulk_modulus_GPa": null}, "structure": {"cell": {"a": 5.825, "b": 5.89, "c": 24.029, "alpha": 83.4, "beta": 90.34, "gamma": 59.96}, "sites": [["Pb", "1a", 0, 0, 0], ["Pb", "1a", 0.0568, 0.8181, 0.2904], ["Pb", "1a", 0.1704, 0.603, 0.5921], ["Pb", "1a", 0.2829, 0.4014, 0.898], ["Pb", "1a", 0.3825, 0.2033, 0.1925], ["Pb", "1a", 0.4654, 0.0055, 0.4911], ["Pb", "1a", 0.5763, 0.8034, 0.795], ["Pb", "1a", 0.6695, 0.6128, 0.0954], ["Pb", "1a", 0.7619, 0.404, 0.3856], ["Pb", "1a", 0.8738, 0.2029, 0.6939], ["Zr", "1a", 0.0475, 0.8492, 0.1472], ["Zr", "1a", 0.146, 0.6434, 0.4446], ["Zr", "1a", 0.252, 0.4439, 0.7493], ["Zr", "1a", 0.4387, 0.0493, 0.3431], ["Zr", "1a", 0.5507, 0.8425, 0.6476], ["Zr", "1a", 0.6589, 0.6446, 0.9517], ["Zr", "1a", 0.8461, 0.2439, 0.5459], ["Zr", "1a", 0.9531, 0.0431, 0.8506], ["Ti", "1a", 0.3514, 0.2534, 0.0488], ["Ti", "1a", 0.7457, 0.4535, 0.2441], ["O", "1a", 0.0075, 0.3999, 0.0098], ["O", "1a", 0.0494, 0.4025, 0.5046], ["O", "1a", 0.0565, 0.9001, 0.5018], ["O", "1a", 0.0794, 0.7062, 0.805], ["O", "1a", 0.1003, 0.2053, 0.2906], ["O", "1a", 0.1144, 0.1938, 0.7932], ["O", "1a", 0.1838, 0.0029, 0.6066], ["O", "1a", 0.2332, 0.0059, 0.1021], ["O", "1a", 0.236, 0.4917, 0.1025], ["O", "1a", 0.2819, 0.2985, 0.4009], ["O", "1a", 0.3147, 0.7889, 0.3877], ["O", "1a", 0.3374, 0.7839, 0.8954], ["O", "1a", 0.4074, 0.5973, 0.2025], ["O", "1a", 0.4556, 0.6014, 0.708], ["O", "1a", 0.4641, 0.0968, 0.7056], ["O", "1a", 0.4781, 0.9216, 0.0047], ["O", "1a", 0.5013, 0.4023, 0.0004], ["O", "1a", 0.5312, 0.3875, 0.4886], ["O", "1a", 0.5855, 0.2047, 0.8101], ["O", "1a", 0.6295, 0.2122, 0.2991], ["O", "1a", 0.6346, 0.6964, 0.2961], ["O", "1a", 0.6763, 0.5018, 0.603], ["O", "1a", 0.712, 0.9907, 0.5895], ["O", "1a", 0.707, 1.0014, 0.0952], ["O", "1a", 0.7881, 0.8005, 0.3994], ["O", "1a", 0.8536, 0.7967, 0.9083], ["O", "1a", 0.8512, 0.2954, 0.9095], ["O", "1a", 0.8807, 0.1157, 0.2015], ["O", "1a", 0.9049, 0.5947, 0.1955], ["O", "1a", 0.9396, 0.5856, 0.6906]], "relaxed_in": "r²SCAN", "starting_structure": "a calculated one from the Materials Project"}, "ground_state": {"method": "r²SCAN", "program": "dft", "energy_above_hull_meV_per_atom": 35, "band_gap_eV": 3.04, "band_gap_with_spin_orbit_eV": 3.01, "magnetic_order": "none"}, "notes_on_the_results": {"notes": ["Under pressure the cell has a strain that costs next to nothing, so no slope is given.", "Its elastic constants didn't settle whether the structure is mechanically stable, and these results are for it with its symmetry kept."]}, "run_times": {"this_property": ["r²SCAN relaxation in a fixed cell, 7 runs (50 atoms, 70 k-points): from 5.0 min (6 steps) to 21 min (13 steps) on 16 vCPUs (Intel Xeon), summing to 90 min."]}}